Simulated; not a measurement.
{"formula": "Rb2MnTe2", "space_group": "Ibam", "property": "refractive index and optical absorption", "method": {"name": "r²SCAN+rVV10 by independent particles, moved to HSE06's gap, without excitons, local fields, phonons or spin–orbit coupling", "program": "dft", "known_error": "We have no test on magnets, and in our tests on 54 other crystals with direct gaps over 1.2 eV, it missed the refractive index measured below the gap by 3% on average."}, "notes": ["In a magnet one shift for all transitions is crude, and those within an ion's own shell, which colour many such crystals, are missing. If p, d or f levels of Te form a band edge, spin–orbit coupling mixes them, which can brighten a weak or forbidden transition, though not one that parity forbids.", "Spin–orbit coupling, which is left out, narrows the band gap by an estimated 0.16 eV, and may move the onsets by as much.", "The onsets share the error of HSE06's gap. In our tests on eight chalcogenides of divalent manganese, HSE06 missed the measured gap by 0.3 eV on average, and was about 1 eV too narrow in the one oxide.", "Coordinates of k are in the reciprocal axes of the conventional cell.", "The remaining notes are on the crystal's structure and ground state.", "Without a U, the gap in r²SCAN+rVV10 of a compound with moments on an open d shell can be several times too narrow.", "With spin–orbit coupling a gap in r²SCAN+rVV10 is usually too narrow, so it needn't be nearer the real one than the gap without.", "r²SCAN+rVV10 can choose the wrong magnetic order, or give one to a crystal that really has none."], "structure": {"cell": {"a": 7.63, "b": 14.612, "c": 6.951}, "sites": [["Rb", "8j", 0.173, 0.3558, 0], ["Mn", "4a", 0, 0, 0.25], ["Te", "8j", 0.1921, 0.105, 0]], "relaxed_in": "r²SCAN+rVV10", "starting_structure": "a measured one from the Crystallography Open Database"}, "values": {"refractive_index_at_long_wavelengths": 2.13, "electronic_permittivity": 4.55, "refractive_index_at_589_nm": 2.28, "refractive_index_at_589_nm_by_polarisation": {"along a": 2.22, "along b": 2.24, "along c": 2.38}, "birefringence_at_long_wavelengths": 0.115, "birefringence_at_589_nm": 0.16, "abbe_number": 9.1, "onset_of_direct_absorption_at_1_per_μm_eV": 3.3, "onset_above_band_gap_eV": 0.14, "onset_of_direct_absorption_at_10_per_μm_eV": 3.35, "direct_absorption_at_589_nm_per_μm": 0, "efficiency_of_an_ideal_solar_cell_0.5_μm_thick_by_direct_absorption_percent": 2.2}, "ground_state": {"method": "r²SCAN+rVV10", "program": "dft", "energy_above_hull_meV_per_atom": 0, "magnetic_order": "antiferromagnetic"}, "notes_on_the_results": {"notes": ["Every transition is moved up by 0.55 eV, which makes the least direct gap 3.30 eV, as in HSE06. The band gap in HSE06 is 3.15 eV, and without phonons nothing is absorbed between the two.", "The transition across r²SCAN+rVV10's least direct gap, at a point near k = (0, 0, 0.47), is weak: its Kane energy 2|p|²/m is 0.25 eV, as a mean over polarisations (0.06 along a, 0.69 along b and 0.00 along c). The first transition at that point whose mean Kane energy is 1 eV or more lies 1.05 eV higher. But absorption is strong just above that gap, so the transition across the least direct gap doesn't describe the edge.", "The polarisations' onsets lie close together: their spread, from where one reaches 1 per μm to where all do, is 0.01 eV.", "Up to 10 eV, the mean ε₂, smoothed, has peaks of 5.3 at 3.6 eV, 5.5 at 4.6 eV and 6.1 at 5.5 eV.", "Sunlight (AM1.5G) offers 1.2 mA/cm² above the band gap of 3.15 eV, of which a film 500 nm thick on a mirror, with no reflection at its front, absorbs 0.8 by direct transitions. With only the radiative loss of a perfect absorber with that gap, a film's efficiency would be 2.2%."]}, "run_times": {"this_property": ["HSE06 single point with band energies (10 atoms, 16 k-points, bands at 5 k-points, spin-polarised): 70 s on 16 vCPUs (AMD EPYC).", "r²SCAN+rVV10 single point with independent-particle optics, 2 runs (10 atoms, 120 k-points, spin-polarised): 53 s (1 k-point for the optics, 36 empty bands) and 6.4 min (76 empty bands) on 16 vCPUs (AMD EPYC).", "Together these used 2.2 vCPU-hours."]}}